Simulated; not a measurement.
{"formula": "Ca4GeP", "space_group": "P4/mmm", "property": "orbital make-up of the electronic states", "method": {"name": "r²SCAN, with Löwdin's projections of the states", "program": "our DFT code", "known_error": "In our tests on 61 crystals, our DFT code and VASP agreed within 0.05 eV on a centre and 1 point on a share nine times in ten, but another choice of orbitals often changes a share by 10 to 60% of itself, and typically moves a centre by 0.1 eV, or by 0.3 for an early metal's d and 0.7 for a metal's p."}, "notes": ["Our DFT code projects the states on free atoms' orbitals, made orthogonal by Löwdin's method, and our own script averages over energy, so counts and shares are approximate.", "A shell's centre is the mean energy of the middle 80% of its filled states, over all its element's atoms, and its marks are the means around their 10% and 90% points. Its count includes its share of the bonds, so a formally empty shell has one too.", "Energies are from the Fermi level, and states are counted down to −17 eV. A shell may have gaps between its marks, so its centre is a mean and needn't be a level. Weight in a distant band can pull a mark far out, and the centre too.", "Densities of states are of both spins, and are converged to about 5%, except beside narrow peaks and in dips. Those at the Fermi level are averaged over about 0.1 eV, so beside a steep edge they take in its tail.", "The rest of the states lies in shells that aren't named, such as most elements' outer s, or in no orbital, as between the atoms. Most metals' empty p shells aren't projected on, so their neighbours' counts and shares take in part of that weight.", "The empty d shell of Ca is projected on for the shares, and not for the counts.", "The d shell of Ca is wide enough to take in part of the neighbours' states, so its weight at the Fermi level can be too high."], "structure": {"cell": {"a": 4.947, "c": 6.976}, "sites": [["Ca", "4i", 0, 0.5, 0.2527], ["Ge", "1a", 0, 0, 0], ["P", "1d", 0.5, 0.5, 0.5]], "relaxed_in": "r²SCAN", "starting_structure": "a calculated one from the Alexandria database"}, "values": {"filled_shells": {"Ge 4s": {"electrons_per_atom": 1.7, "centre_eV": -8.23, "lower_mark_eV": -8.4, "upper_mark_eV": -7.4}, "Ge 4p": {"electrons_per_atom": 4.5, "centre_eV": -1.83, "lower_mark_eV": -2.7, "upper_mark_eV": -1.4}, "P 3p": {"electrons_per_atom": 4.9, "centre_eV": -3.2, "lower_mark_eV": -3.8, "upper_mark_eV": -2.2}}, "states_at_the_fermi_level_per_eV_per_atom": 0.39, "mean_states_per_eV_per_atom_in_ranges_from_the_fermi_level": {"−1.5 to 0 eV": 0.23, "−0.3 to 0 eV": 0.29, "0 to 0.3 eV": 0.41, "0 to 1.5 eV": 0.56}, "shares_at_the_fermi_level_percent": {"Ca 3d": 82, "Ge 4p": 3, "P 3p": 1, "the rest": 14}, "states_at_the_fermi_level_per_eV_per_atom_of_its_element": {"Ca 3d": 0.48, "Ge 4s": 0.007, "Ge 4p": 0.075, "P 3p": 0.024}}, "ground_state": {"method": "r²SCAN", "program": "our DFT code", "energy_above_hull_meV_per_atom": null, "magnetic_order": "antiferromagnetic", "kind_of_order_is_decided_in_this_method": false}, "notes_on_the_results": {"notes": ["Within 1.5 eV of the Fermi level the density of states, per eV and atom and averaged over about 0.1 eV, is highest (1.00) at the upper end of that range. Unaveraged, it is under 0.002, as in a gap or a very light band, from about −1.23 to −0.83 eV.", "The remaining notes are on the crystal's structure and ground state.", "The magnetic order is undecided, since the lowest states are too close to rank with confidence. The spin density's absolute value adds up to 0.39 μB per formula unit, and the moments within atomic spheres, without their signs, to 0.05. Before it's relaxed, this state lies 1.5 meV per atom below the one without spin, and 1.0 on a finer k-mesh. Another pattern of the spins is too close in energy to rank, so the pattern is in doubt, and with it the bands near the Fermi level. DFT often gives a metal weak moments that the real one lacks, so this one's may not be real.", "The lowest ferromagnetic state lies 0.8 meV per atom above this one, with the full k-points and before either is relaxed.", "The energy above the hull has no value, since the competing phases weren't searched for spins that no one atom holds, which could lower them too. The crystal's state without spin lies at least 23 meV per atom above the hull, by our list of measured and predicted phases in the same method, and perhaps much more."]}, "run_times": {"this_property": ["Our DFT code, r²SCAN single point with density of states, 2 runs (12 atoms, 140 k-points, 910-point k-mesh for the density of states, spin-polarised): 5.3 to 8.0 min each on 4 vCPUs (Intel Xeon).", "Of these, the runs added for the analysis of the shells (methods run: r²SCAN) used 21 vCPU-minutes.", "Of these, the runs added for the analysis of the Fermi level (methods run: r²SCAN) used 32 vCPU-minutes.", "A calculation may also rest on runs that weren't added for it."]}}